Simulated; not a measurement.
{"formula": "BeI2", "space_group": "Ibam", "property": "spin–orbit splittings at the band edges", "method": {"name": "r²SCAN with spin–orbit coupling", "program": "dft", "known_error": "In our tests on 11 semiconductors with no atom heavier than tellurium, r²SCAN's split-off energies were typically 5% under the measured ones (in Carrier and Wei, arXiv:cond-mat/0403409), while its gaps are usually too narrow, and its spin splittings have had only one test against measurement (Sakano et al., arXiv:1205.3005)."}, "notes": ["The bands, and so the gap, were made self-consistent with spin–orbit coupling, with no atom moved.", "The crystal has an inversion, which with time reversal keeps every level twofold, so no band's spins are split.", "Coordinates of k are in the reciprocal axes of the conventional cell.", "The remaining notes are on the crystal's structure and ground state.", "A real form can lie above another if it is made at high pressure or temperature. DFT can also misrank two forms, as r²SCAN puts rutile above anatase, and hcp Co above bcc.", "The gap of a halide in r²SCAN+rVV10 is typically 25 to 35% too narrow, by our tests.", "With spin–orbit coupling a gap in r²SCAN+rVV10 is usually too narrow, so it needn't be nearer the real one than the gap without."], "caution": "The crystal's structure or ground state is in some doubt; see the notes after the results.", "structure": {"cell": {"a": 5.985, "b": 11.329, "c": 6.01}, "sites": [["Be", "4a", 0, 0, 0.25], ["I", "8j", 0.224, 0.1186, 0]], "relaxed_in": "r²SCAN+rVV10", "starting_structure": "a measured one from the Crystallography Open Database"}, "values": {"r²SCAN_gap_without_the_coupling_eV": 4.25, "r²SCAN_gap_with_the_coupling_eV": 3.91, "valence_top_at": "Γ", "conduction_bottom_at": "near k = (0, 1, 0.12)", "valence_spin_splitting_meV": 0, "valence_spin_splitting_coefficient_α_eV_Å": 0, "conduction_spin_splitting_meV": 0, "conduction_spin_splitting_coefficient_α_eV_Å": 0}, "ground_state": {"method": "r²SCAN+rVV10", "program": "dft", "energy_above_hull_meV_per_atom": 13, "magnetic_order": "none"}, "notes_on_the_results": {"notes": ["Without the coupling, neither edge is a threefold level that lies clear of the other bands, so no split-off energy is given.", "The remaining notes are on the crystal's structure and ground state.", "The crystal lies 13 meV per atom above another structure of this formula, a measured one (COD 1526855) in space group I4_1/acd."]}, "run_times": {"this_property": ["r²SCAN single point, 2 runs (6 atoms): 6 s (48 k-points) and 10 s (200 k-points) on 4 vCPUs (AMD EPYC).", "r²SCAN single point with band energies, 3 runs (6 atoms, 48 k-points): from 6 s (bands at 11 k-points) to 11 s (bands at 77 k-points) on 4 vCPUs (AMD EPYC), summing to 24 s.", "r²SCAN+SOC single point with band energies (6 atoms, 48 k-points, with a search for the band edges over many further k-points): 10 s on 16 vCPUs (AMD EPYC).", "Together these used 5.3 vCPU-minutes."]}}